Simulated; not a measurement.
{"film": "amorphous Hf₂Si₂O₅N₂", "guest": "Cd", "charge": "+2", "method": "Plane-wave PAW DFT in our DFT code, at Γ, in fixed periodic cells with one added atom of the guest. Many starts were proposed by a learned potential, and r²SCAN found every structure here, with a cutoff of 330 eV, coarse grids and a held total spin. Energies are single points at those structures, with a free spin and the program's search for lower electronic states, in r²SCAN, r²SCAN+rVV10 and PBEsol at 570 eV, and in HSE06 and DD-PBE0 at 510 eV. (The cutoffs are smooth, and the program's warnings quote their upper ends, 10% higher.) Another method may prefer another site, spin or path than r²SCAN's. DD-PBE0 is PBE0 with 1/ε∞ of exact exchange, here 0.27. A full shell with a wide gap was tested for a magnetic state only in r²SCAN. There is no spin–orbit coupling, and no thermal or zero-point term. A cell's highest filled and lowest empty Kohn–Sham levels are given where they lie at the guest, shifted for its images, which can put them outside the gap.", "cells": "The film is modelled by 6 periodic cells, with no surface, which were chosen from 12 for a low energy, a wide gap and few dangling bonds. First the learned potential PET-MAD-S 1.6 quenched them from the melt at a median rate of about 70 K/ps, with springs to keep hot anions from pairing. r²SCAN, in an earlier build of our DFT code, then aged each by keeping whichever of over 100 local disturbances lowered it, and r²SCAN+rVV10 relaxed it to zero stress. This record uses 2 of them.", "check_against_measurements": "This film and charge haven't been checked. In the method's main check, which it missed, singly charged ions' barriers in SiO₂ and As₂Se₃ were about a quarter too low. Six looser comparisons were from 56% too low to 31% too high, and four disputed or doubtful measurements were missed by factors of 2 to 9.", "known_errors": "Cells' barriers scatter by a median 21% of their mean. A missed chain leaves a barrier too high, and a missed site too low. Searched twice as hard from another seed, 11 barriers under 2.8 eV moved by a mean of 7% (37% at worst). Higher ones are usually too high: 11 moved by a mean of 12% (39% at worst), mostly downwards. The RPA, at r²SCAN's structures, differed from 113 full shells' barriers by a mean of 4%, and VASP's r²SCAN from 14 barriers by 1%. In cells four times as large, 9 barriers at charge +1 moved by a mean of 1.4%, and 3 other saddles weren't found again. Real films have rarer and deeper traps, and other defects, than a few small cells do.", "film_alone": {"atoms_in_a_cell": {"Hf": 20, "N": 20, "O": 50, "Si": 20}, "density_g_per_cm3": 6.31, "r²SCAN_permittivity_at_Γ_as_a_median_of_three_cells": {"static": 11.9, "optical": 3.76}, "gap_at_Γ_eV": {"r²SCAN": 3.48, "r²SCAN+rVV10": 3.44, "PBEsol": 3.03, "HSE06": 4.38, "DD-PBE0": 5.3}}, "definitions": "A cell's barrier is the highest top on the lowest chain of hops found that takes the guest from its lowest site to a site at least 10 Å away, and counts from the lowest site. The search, in r²SCAN, pulled the guest from the low sites in many directions, ran elastic bands between some of them, converged the saddles that mattered, and relaxed to both sides of each. The other methods were run only at the first site and r²SCAN's one or two highest tops, so they can miss their own highest. It's that atom's own barrier, with no field and no other defect. The charge is the whole cell's, and the barrier has no correction for its images. The film's strain energy is that of its atoms as they stand, with the guest taken away, over the untouched film. Its lasting change compares the last site with the first, each emptied and relaxed. Two of the film's atoms count as bonded up to 0.33 Å over their covalent radii's sum, unless both are Si, Ge, B or P and they share two or more N, O or C neighbours. A bond is listed as broken or made only if their distance also changes by over 0.5 Å, and a metal's contacts with metals, Si or Ge aren't listed.", "this_charge's_mean_energy_over_the_stablest_at_mid-gap_eV": {"r²SCAN": 0.0, "HSE06": 0.0}, "mean_barrier_eV": {"r²SCAN": 2.98, "r²SCAN+rVV10": 2.96, "PBEsol": 2.88, "HSE06": 3.1, "DD-PBE0": 3.1}, "methods_spread_percent_of_r²SCAN's": 7, "methods_agree_on_the_cells'_order": true, "rates": {"about": "log₁₀ of the rate a second of such a move, from each method's mean barrier, with an assumed prefactor of 10¹³ a second, no field, and the film and the charge unchanged. An error of 0.2 eV is 1.5 powers of ten at 400 °C.", "100 °C": {"r²SCAN": -27.2, "r²SCAN+rVV10": -27.0, "PBEsol": -25.9, "HSE06": -28.9, "DD-PBE0": -28.9, "r²SCAN's_slowest_and_fastest_cells": [-33.1, -21.4]}, "400 °C": {"r²SCAN": -9.3, "r²SCAN+rVV10": -9.2, "PBEsol": -8.6, "HSE06": -10.2, "DD-PBE0": -10.2, "r²SCAN's_slowest_and_fastest_cells": [-12.5, -6.1]}}, "by_cell": {"cell 1": {"search": "4 paths that a learned potential proposed, 263 pulls and 10 bands met 73 sites and 28 converged saddles, in 8,253 force calls, of which the last 4,658 gained little or nothing.", "barrier_eV": {"r²SCAN": 3.41, "r²SCAN+rVV10": 3.42, "PBEsol": 3.5, "HSE06": 3.47, "DD-PBE0": 3.48}, "r²SCAN": {"lowest_site": {"film's_bonds_changed": {"broken": {"Hf–O": 2, "Hf–N": 2}, "made": {"Hf–O": 3, "Hf–N": 1}}, "neighbours_Å": "N 2.17, O 2.22, O 2.28, N 2.33", "guest's_Bader_charge_e": 1.25, "cell's_moment_μB": 0, "film's_strain_energy_eV": 2.27, "atoms_within_3.6_Å_of_the_guest_xyz": "N 0.68 2.06 -0.08; O 0.97 -1.68 1.08; O -1.90 -0.14 1.25; N -1.49 0.08 -1.80; O -0.27 -2.38 -1.50; O 1.29 0.90 2.45; O 1.92 -1.09 -1.96; Si -1.68 -1.62 -2.02; Hf 2.52 1.60 0.94; Si -0.26 3.07 0.88; O 2.88 1.09 -1.01; O 0.77 1.16 -2.98; O -1.35 2.33 1.91; Si -0.96 1.38 -2.84; Hf -3.33 0.15 -0.31; Hf 0.60 -3.29 0.12; Si -2.38 1.03 2.27; O 3.33 -0.24 1.24"}, "highest_top": {"distance_from_the_lowest_site_Å": 6.4, "film's_bonds_changed_since_then": {"broken": {"Hf–O": 7, "Hf–N": 1}, "made": {"Hf–O": 4, "Hf–N": 2}}, "neighbours_Å": "O 2.19, O 2.26, O 2.26, O 2.39, O 2.40, N 2.48", "guest's_Bader_charge_e": 1.29, "cell's_moment_μB": 0, "film's_strain_energy_eV": 3.88, "atoms_within_3.6_Å_of_the_guest_xyz": "O 0.23 0.02 2.18; O 2.17 -0.55 -0.31; O -0.20 2.23 -0.32; O -1.38 -1.67 1.02; O -1.80 0.47 -1.51; N 0.68 0.01 -2.39; N -2.22 0.90 1.51; Si -1.46 2.05 -1.40; Si -0.91 1.17 2.64; Si 2.29 -0.34 -1.97; Hf -1.23 -1.27 -2.51; Si -2.67 -0.75 1.46; Si 3.16 0.18 0.84; O 2.79 1.73 0.56; Si -0.99 -3.23 0.44; Hf 1.32 -1.64 2.70; O -1.85 -2.77 -1.00; Si -0.04 3.42 0.82; O 0.34 -3.19 1.59"}, "hops": [{"top_eV": 1.4, "neighbours_at_the_top_Å": "N 2.16, O 2.21, O 2.30, N 2.33", "next_site_eV": 0.64, "neighbours_there_Å": "N 2.17, O 2.23, O 2.26, N 2.36", "guest_moves_Å": 0.1, "film's_largest_move_Å": 1.7}, {"top_eV": 2.48, "neighbours_at_the_top_Å": "N 2.09, N 2.17, O 2.18, O 2.36", "next_site_eV": 1.44, "neighbours_there_Å": "O 2.21, O 2.24, O 2.31, N 2.33, O 2.36, O 2.46", "guest_moves_Å": 4.8, "film's_largest_move_Å": 1.6, "lesser_sites_passed": 3}, {"top_eV": 3.25, "neighbours_at_the_top_Å": "O 2.10, N 2.18, O 2.24, O 2.42, O 2.56", "next_site_eV": 1.67, "neighbours_there_Å": "O 2.22, O 2.28, O 2.29, N 2.34, O 2.42, O 2.52", "guest_moves_Å": 4.0, "film's_largest_move_Å": 0.5, "lesser_sites_passed": 1}, {"top_eV": 3.41, "neighbours_at_the_top_Å": "O 2.19, O 2.26, O 2.26, O 2.39, O 2.40, N 2.48", "next_site_eV": 1.85, "neighbours_there_Å": "O 2.23, O 2.25, O 2.27, O 2.32, O 2.34, N 2.59", "guest_moves_Å": 0.2, "film's_largest_move_Å": 2.3, "lesser_sites_passed": 1}, {"top_eV": 2.96, "neighbours_at_the_top_Å": "O 2.19, N 2.27, N 2.34, O 2.35, O 2.52", "next_site_eV": 0.91, "neighbours_there_Å": "O 2.24, O 2.30, N 2.36, O 2.40, O 2.41, N 2.43", "guest_moves_Å": 4.1, "film's_largest_move_Å": 1.0}, {"top_eV": 2.19, "neighbours_at_the_top_Å": "N 2.01, O 2.06, O 2.25, O 2.56", "next_site_eV": 1.34, "neighbours_there_Å": "N 2.11, O 2.14, O 2.37, O 2.44, O 2.48", "guest_moves_Å": 3.7, "film's_largest_move_Å": 2.0, "lesser_sites_passed": 2}], "film's_bonds_changed_at_the_end": {"broken": {"Hf–O": 4, "Hf–N": 1}, "made": {"Hf–O": 2, "Hf–N": 1}}, "lasting_change_in_the_film_eV": -0.38}}, "cell 2": {"search": "214 pulls and 8 bands met 74 sites and 20 converged saddles, in 8,474 force calls, of which the last 3,882 gained little or nothing.", "barrier_eV": {"r²SCAN": 2.55, "r²SCAN+rVV10": 2.49, "PBEsol": 2.26, "HSE06": 2.73, "DD-PBE0": 2.73}, "r²SCAN": {"lowest_site": {"film's_bonds_changed": {"broken": {"Hf–O": 3, "Si–N": 1}, "made": {"Hf–O": 1, "Si–O": 1}}, "neighbours_Å": "N 2.21, N 2.32, N 2.41, O 2.53", "guest's_Bader_charge_e": 1.2, "cell's_moment_μB": 0, "highest_filled_level": {"over_the_film's_valence_edge_eV": -0.38, "share_on_the_guest": 0.02}, "lowest_empty_level": {"over_the_film's_valence_edge_eV": 2.15, "share_on_the_guest": 0.46}, "film's_strain_energy_eV": 2.4, "atoms_within_3.6_Å_of_the_guest_xyz": "N 1.87 -0.84 0.84; N -1.68 -0.80 1.38; N 1.24 2.00 0.50; O -1.64 1.88 0.37; O 0.35 0.34 2.75; Si -0.57 -1.01 2.65; Si 1.22 1.59 2.20; Si 3.11 -0.55 -0.21; Si 1.67 -2.43 1.44; N 0.34 -2.40 2.50; O 1.49 0.23 -3.20; Hf -0.32 3.50 0.44; Hf -3.17 0.75 1.44; O 3.31 0.96 -0.89; Si 2.66 2.37 -0.35; O -1.21 -3.38 -0.16"}, "highest_top": {"distance_from_the_lowest_site_Å": 7.3, "film's_bonds_changed_since_then": {"broken": {"Hf–O": 2, "Si–O": 1}, "made": {"Hf–O": 2, "Si–N": 1}}, "neighbours_Å": "O 2.15, O 2.28, N 2.38, O 2.47, O 2.48, O 2.58, O 2.62, Hf 2.76", "guest's_Bader_charge_e": 1.23, "cell's_moment_μB": 0, "film's_strain_energy_eV": 2.69, "atoms_within_3.6_Å_of_the_guest_xyz": "O 1.81 1.17 -0.02; O -1.63 -1.11 1.14; N -0.54 -2.15 -0.89; O -1.43 0.96 -1.77; O -0.80 1.91 1.36; O 2.00 -1.29 -1.01; O 0.20 0.09 2.61; Hf -2.46 -1.04 -0.73; Si 0.72 -1.83 -1.97; Hf 1.27 1.74 1.96; Si 2.81 0.15 -0.87; Hf -2.13 0.41 2.19; N 0.51 -0.66 -3.17; O -3.40 0.47 0.40; Si -0.34 -3.52 0.27"}, "hops": [{"top_eV": 2.5, "neighbours_at_the_top_Å": "O 1.99, O 2.08, O 2.19", "next_site_eV": 0.26, "neighbours_there_Å": "N 2.17, O 2.23, O 2.26, O 2.34", "guest_moves_Å": 5.8, "film's_largest_move_Å": 1.1, "lesser_sites_passed": 2}, {"top_eV": 0.88, "neighbours_at_the_top_Å": "O 2.08, O 2.14, O 2.24, O 2.49", "next_site_eV": 0.38, "neighbours_there_Å": "O 2.17, O 2.32, O 2.32, O 2.33, N 2.50, O 2.53", "guest_moves_Å": 2.5, "film's_largest_move_Å": 0.4}, {"top_eV": 1.09, "neighbours_at_the_top_Å": "O 2.08, O 2.10, O 2.45, N 2.61", "next_site_eV": 0.73, "neighbours_there_Å": "O 2.18, O 2.21, O 2.31, N 2.34, N 2.54", "guest_moves_Å": 2.4, "film's_largest_move_Å": 0.9, "lesser_sites_passed": 1}, {"top_eV": 2.55, "neighbours_at_the_top_Å": "O 2.15, O 2.28, N 2.38, O 2.47, O 2.48, O 2.58, O 2.62, Hf 2.76", "next_site_eV": 0.57, "neighbours_there_Å": "O 2.09, O 2.11, O 2.23, O 2.38, O 2.51, O 2.59", "guest_moves_Å": 5.1, "film's_largest_move_Å": 1.1, "lesser_sites_passed": 2}], "film's_bonds_changed_at_the_end": {"broken": {"Hf–O": 2, "Si–O": 1}, "made": {"Hf–O": 2, "Si–N": 1, "Si–O": 1}}, "lasting_change_in_the_film_eV": -0.3}}}, "doubts": ["Some of these results are doubtful; see the notes after them."], "notes_on_the_results": {"doubts": ["In the single step over the highest top in cell 1, one of the film's atoms moves 2.1 Å, and the guest only 0.1 Å. That may be what frees the guest, or a lower chain may avoid it."]}, "run_times": ["further relaxations at one charge, in r²SCAN at the searches' cutoff, in our DFT code, 2 runs (111 atoms): 68 to 93 s each on one H100.", "a stretch of the search for hops, in r²SCAN at the searches' cutoff, in our DFT code, 3 runs (111 atoms): 373 to 1,152 s each on one H100.", "searches for saddles and their ends with a learned potential, and not DFT, 2 runs (111 atoms): 248 to 451 s each on one shared H100.", "saddles from proposed paths, in r²SCAN at the searches' cutoff, in our DFT code (111 atoms): 98 s on one H100.", "single points in r²SCAN, with the search for lower states, in our DFT code, 8 runs (110 to 111 atoms): 270 to 825 s each on 8 vCPUs (AMD EPYC 9755).", "single points in r²SCAN, then r²SCAN+rVV10, then PBEsol, with the search for lower states, in our DFT code, 6 runs (111 atoms): 140 to 251 s each on 8 vCPUs (AMD EPYC 9755).", "single points in HSE06, then DD-PBE0, with the search for lower states, in our DFT code, 6 runs (111 atoms): 17 to 25 s each on one H100.", "relaxations of the film with the guest taken out, in r²SCAN at the searches' cutoff, in our DFT code, 2 runs (110 atoms): 364 to 401 s each on 4 vCPUs (AMD EPYC 9755)."]}